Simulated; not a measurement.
{"formula": "BaAu2F12", "space_group": "P-4m2", "property": "band gap", "method": {"name": "HSE06, without phonons or spin–orbit coupling, but for the values that name the coupling", "program": "dft", "known_error": "In our one test on a compound with trivalent Cu, Ag or Au, the mixed-valent AgO, HSE06's gap was a few tenths of an eV narrower than the measured one, though it often overstates other metals' gaps between d levels."}, "notes": ["If this gap lies between the filled and the empty d levels of Au, excitations within that shell can absorb light far below it.", "The change that spin–orbit coupling makes to the gap is from HSE06 made self-consistent with it."], "structure": {"cell": {"a": 6.223, "c": 6.505}, "sites": [["Ba", "1a", 0, 0, 0], ["Au", "2g", 0, 0.5, 0.2818], ["F", "2g", 0, 0.5, 0.5722], ["F", "2g", 0, 0.5, 0.9858], ["F", "8l", 0.2075, 0.2735, 0.2735]], "relaxed_in": "r²SCAN+rVV10", "starting_structure": "a guess, made by putting other elements into another crystal's structure, and relaxing or resizing it with learned potentials"}, "values": {"band_gap_eV": 3.99, "gap_type": "direct", "valence_top_at": "Γ", "conduction_bottom_at": "Γ", "least_direct_gap_eV": 3.99, "band_gap_with_spin_orbit_eV": 3.91, "least_direct_gap_with_spin_orbit_eV": 3.91}, "ground_state": {"method": "r²SCAN+rVV10", "program": "dft", "energy_above_hull_meV_per_atom": 20, "band_gap_eV": 2.38, "band_gap_with_spin_orbit_eV": 2.3, "magnetic_order": "none"}, "notes_on_the_results": {"notes": ["The valence bands are as high at M, to within 0.01 eV.", "In hindsight, the test on AgO probably shows no error of HSE06's.", "The remaining notes are on the crystal's structure and ground state.", "The crystal lies 20 meV per atom above another structure of this formula, one built by analogy with a form of BaSb₂F₁₂, in space group P1."]}, "run_times": {"this_property": ["HSE06 single point with band energies, 2 runs (15 atoms): 18 s (3×3×3 k-mesh, bands at 1 k-point) and 50 s (54 k-points, bands at 7 k-points) on 16 vCPUs (AMD EPYC).", "HSE06+SOC single point with band energies (15 atoms, 3×3×3 k-mesh, bands at 1 k-point): 2.5 min on 16 vCPUs (AMD EPYC).", "Together these used 58 vCPU-minutes."]}}